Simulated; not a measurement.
{"material": "amorphous Zn₆₅In₂₅Sn₁₀ oxide", "family": "amorphous oxide semiconductors", "design": {"base": "Zn", "second": "In", "second_percent": 25, "third": "Sn", "third_percent": 10, "fourth": null, "fourth_percent": 0}, "nominal_atomic_percent": {"In": 11.24, "O": 55.06, "Sn": 4.49, "Zn": 29.21}, "method": "One cell of this glass, which learned potentials quenched from the melt and DFT then relaxed. One cell's values scatter about the glass's. Springs kept the hot anions from pairing. So fast a quench leaves more disorder than a real glass has, and the composition may really crystallise or unmix. VASP then calculated the cells in r²SCAN+rVV10 at one k-point, without spin. A cell counts as relaxed if no force is over 0.15 eV/Å. A learned potential proposes how the ions follow a strain or a field, and directions in which it slides are pinned. That can leave one cell's modulus a fifth too high. The moduli are Voigt's averages, an upper bound. Neighbours are counted within 1.32 times the cation's usual distance to its three nearest anions, and their means are over the cations. The mean bond length averages each kind of bond's median. The formation energy is from the elements' crystals and molecules, whose runs had their own cutoff and k-meshes, with no correction. The electrons' responses are plain r²SCAN's. ε∞ is from our DFT code, by perturbation theory on a 3×3×3 mesh, with the cells as VASP had relaxed them. The ions' part of κ is VASP's, with Born charges from a finite field at one k-point. The spectrum is VASP's, of independent electrons on a 3×3×3 mesh, with the empty bands raised by HSE06's shift. Tauc's line is fitted where α is 30,000 to 200,000 per cm, and no gap is given where it ends well below the cells' lowest transitions. The index is at 633 nm, from our DFT code's ε∞, with that spectrum's dispersion.", "check_against_measurements": {"summary": "Against measurements on dense films and bulk glasses of oxides and oxynitrides, this method's mean error, and its root-mean-square error in a change, were: density 1% low and 5% (45 cases); Young's modulus 18% low and 21% (29 cases); index 1% high and 3% (34 cases); dielectric constant κ 3% low and 37% (76 cases); Tauc gap 13% low and 23% (31 cases, and 1 with no value). Over amorphous materials of all sorts, they were 1% high and 2% for 50 bond lengths, and 1% high and 13% for 53 coordination numbers. No formation energy or thermal conductivity was compared. Those cases had ε∞ from VASP's finite field at one k-point, so the index and κ with our DFT code's ε∞ haven't been compared with measurements.", "properties": {"density": {"bar": "met", "least_change_taken_as_resolved": "12%"}, "Young's modulus": {"bar": "missed, with an error in a change of 21% (23% among films), against a bar of 11% and 64% for predicting no change", "least_change_taken_as_resolved": "26%"}, "refractive index": {"bar": "missed, with an error in a change of 4.1% among films, against a bar of 3.5% and 19% for predicting no change", "least_change_taken_as_resolved": "7%"}, "dielectric constant κ": {"bar": "missed, with an error in a change of 37% (45% among films), against a bar of 15% and 90% for predicting no change", "least_change_taken_as_resolved": "57%"}, "mean bond length": {"bar": "missed, with an error in a change of 2.7% among films, against a bar of 2% and 22% for predicting no change", "least_change_taken_as_resolved": "4%"}, "mean coordination number": {"bar": "missed, with an error in a change of 13% (15% among films), against a bar of 10% and 69% for predicting no change", "least_change_taken_as_resolved": "17%"}}}, "atoms_in_the_cell": {"In": 12, "O": 56, "Sn": 4, "Zn": 30}, "density_g_per_cm3": 6.273, "youngs_modulus_gpa": 99.562, "mean_coordination": 4.826, "mean_bond_length_angstrom": 2.067, "formation_energy_ev_per_atom": -1.64, "static_dielectric_constant": 15.211, "refractive_index": 2.2, "bulk_modulus_gpa": 112.107, "shear_modulus_gpa": 36.821, "electronic_dielectric_constant": 4.505, "hse06_gap_between_levels_at_gamma_ev": 2.19, "failures": [], "structure_from_the_learned_potential": {"cubic_cell_side_angstrom": 10.786, "positions_angstrom": {"In": [[7.914, 5.355, 7.613], [0.289, 3.539, 1.076], [9.174, 8.324, 9.222], [7.12, 8.001, 1.327], [3.759, 0.401, 8.796], [1.6, 6.295, 6.335], [4.05, 3.547, 1.095], [9.595, 9.882, 6.204], [7.627, 3.182, 10.089], [9.962, 4.332, 4.56], [1.553, 8.92, 8.383], [5.445, 0.532, 1.374]], "O": [[5.636, 5.026, 3.707], [9.06, 4.62, 9.235], [2.227, 6.911, 8.616], [9.104, 0.973, 2.826], [9.437, 10.175, 10.53], [3.424, 5.041, 10.344], [1.17, 5.203, 4.571], [5.422, 1.386, 5.419], [9.386, 3.989, 6.517], [2.48, 7.549, 1.1], [2.406, 2.052, 4.913], [0.848, 8.186, 6.44], [8.967, 7.161, 7.515], [3.621, 10.16, 1.383], [3.636, 7.05, 6.164], [3.2, 9.738, 4.239], [2.204, 2.626, 1.703], [4.736, 2.186, 2.762], [5.824, 9.144, 5.984], [5.854, 6.633, 8.62], [8.19, 0.708, 6.11], [6.265, 7.508, 3.185], [0.329, 7.923, 10.144], [9.113, 5.937, 3.621], [4.104, 8.986, 9.14], [0.34, 1.898, 7.789], [2.73, 10.315, 7.073], [0.37, 1.694, 0.127], [1.765, 10.656, 9.704], [0.341, 5.701, 1.258], [7.599, 2.954, 4.034], [8.14, 7.06, 10.576], [0.11, 3.013, 3.238], [3.938, 1.537, 10.737], [8.483, 8.72, 4.95], [3.424, 2.412, 8.015], [6.625, 10.592, 2.987], [4.646, 3.934, 5.939], [8.642, 1.569, 8.988], [0.328, 0.047, 5.104], [6.942, 3.475, 7.972], [9.022, 8.731, 2.016], [1.661, 4.477, 7.282], [7.525, 9.399, 8.256], [0.929, 4.378, 9.89], [5.765, 0.832, 8.375], [5.949, 4.054, 0.281], [6.857, 6.168, 5.955], [10.414, 9.885, 8.086], [3.14, 5.018, 2.569], [0.978, 10.477, 1.992], [7.234, 1.466, 0.661], [8.953, 3.809, 0.971], [5.243, 7.082, 0.779], [6.398, 9.663, 0.142], [0.87, 7.985, 3.435]], "Sn": [[2.156, 0.796, 0.748], [10.475, 0.737, 9.32], [5.633, 3.115, 4.322], [1.64, 6.273, 10.513]], "Zn": [[7.742, 0.894, 4.228], [2.078, 3.53, 3.578], [1.511, 6.232, 2.828], [1.393, 9.2, 4.896], [5.005, 5.823, 5.602], [8.484, 2.342, 7.138], [2.815, 3.317, 6.3], [6.072, 8.539, 9.21], [2.604, 3.82, 9.023], [5.313, 2.639, 7.479], [7.294, 0.198, 9.584], [8.189, 2.601, 2.192], [0.132, 0.982, 3.373], [4.081, 7.092, 8.131], [2.363, 9.058, 2.504], [4.697, 6.24, 2.451], [7.299, 6.027, 4.027], [10.681, 3.89, 8.175], [3.901, 9.044, 5.951], [5.423, 5.662, 10.219], [10.681, 9.048, 0.973], [7.41, 7.974, 6.578], [3.829, 0.772, 4.406], [6.564, 9.112, 4.177], [6.415, 0.033, 6.743], [8.441, 10.622, 1.454], [1.446, 1.014, 6.441], [9.267, 5.613, 0.232], [3.99, 8.525, 0.271], [9.673, 7.802, 3.613]]}}, "structure_relaxed_by_dft": {"cubic_cell_side_angstrom": 10.763, "positions_angstrom": {"In": [[7.9, 5.351, 7.597], [0.282, 3.532, 1.083], [9.163, 8.308, 9.208], [7.088, 7.996, 1.326], [3.748, 0.408, 8.778], [1.573, 6.278, 6.317], [4.041, 3.546, 1.096], [9.572, 9.836, 6.204], [7.627, 3.186, 10.075], [9.903, 4.298, 4.539], [1.558, 8.898, 8.367], [5.434, 0.54, 1.359]], "O": [[5.618, 5.005, 3.676], [9.055, 4.628, 9.223], [2.221, 6.893, 8.596], [9.073, 0.965, 2.833], [9.418, 10.149, 10.509], [3.433, 5.031, 10.32], [1.138, 5.177, 4.57], [5.425, 1.369, 5.4], [9.365, 3.986, 6.506], [2.495, 7.531, 1.096], [2.405, 2.037, 4.895], [0.83, 8.174, 6.423], [8.961, 7.152, 7.492], [3.622, 10.143, 1.377], [3.608, 7.034, 6.128], [3.199, 9.713, 4.215], [2.206, 2.622, 1.704], [4.721, 2.167, 2.767], [5.802, 9.12, 5.982], [5.854, 6.619, 8.572], [8.183, 0.696, 6.104], [6.212, 7.493, 3.175], [0.334, 7.897, 10.135], [9.089, 5.913, 3.583], [4.096, 8.966, 9.096], [0.362, 1.897, 7.781], [2.721, 10.292, 7.058], [0.362, 1.686, 0.141], [1.766, 10.63, 9.692], [0.337, 5.693, 1.265], [7.609, 2.957, 4.06], [8.101, 7.052, 10.544], [0.097, 2.996, 3.228], [3.933, 1.543, 10.711], [8.446, 8.704, 4.935], [3.418, 2.399, 7.998], [6.597, 10.565, 2.97], [4.642, 3.928, 5.93], [8.633, 1.581, 8.968], [0.309, 0.044, 5.096], [6.925, 3.485, 7.972], [8.986, 8.706, 2.008], [1.669, 4.47, 7.272], [7.523, 9.386, 8.23], [0.94, 4.356, 9.886], [5.752, 0.834, 8.372], [5.94, 4.04, 0.288], [6.847, 6.142, 5.927], [10.403, 9.864, 8.076], [3.12, 5.012, 2.562], [0.981, 10.445, 1.998], [7.222, 1.473, 0.664], [8.929, 3.814, 0.98], [5.235, 7.071, 0.753], [6.368, 9.65, 0.132], [0.859, 7.968, 3.423]], "Sn": [[2.152, 0.794, 0.756], [10.457, 0.739, 9.303], [5.632, 3.109, 4.321], [1.648, 6.251, 10.496]], "Zn": [[7.711, 0.877, 4.229], [2.065, 3.52, 3.58], [1.487, 6.208, 2.845], [1.391, 9.188, 4.879], [4.989, 5.822, 5.567], [8.467, 2.337, 7.115], [2.81, 3.302, 6.286], [6.066, 8.524, 9.182], [2.609, 3.809, 9.001], [5.307, 2.645, 7.473], [7.289, 0.208, 9.564], [8.176, 2.599, 2.202], [0.129, 0.97, 3.368], [4.07, 7.06, 8.095], [2.379, 9.016, 2.493], [4.67, 6.239, 2.431], [7.276, 6.016, 3.996], [10.667, 3.88, 8.162], [3.885, 9.034, 5.942], [5.436, 5.648, 10.178], [10.664, 9.014, 0.993], [7.374, 7.95, 6.565], [3.838, 0.773, 4.345], [6.525, 9.095, 4.172], [6.407, 0.034, 6.742], [8.428, 10.604, 1.448], [1.445, 1.006, 6.418], [9.255, 5.626, 0.243], [3.991, 8.518, 0.251], [9.644, 7.782, 3.611]]}}, "run_times": ["r²SCAN response to a field in our DFT code, 4 runs (96 to 102 atoms): 27 to 38 s each on one H100."]}